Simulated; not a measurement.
{"formula": "Pr5Rh4Sn10", "space_group": "P4/mbm", "property": "Mössbauer parameters", "of": {"nucleus": "119Sn"}, "method": {"name": "r²SCAN", "program": "our DFT code", "known_error": "In our tests its isomer shifts missed 27 measured ones by 0.12 mm/s on average, and its splittings were typically a quarter off, and too large for tin(II)."}, "notes": ["The parameters are for atoms at rest. Velocities are for the γ ray of 23.87 keV. The splitting has the sign of eQVzz, for the excited level's tabulated quadrupole moment Q of −132 mb (Stone, IAEA, INDC(NDS)-0833, 2021). A site's number counts its element's sites in the structure's order.", "The isomer shift is against CaSnO₃ or SnO₂, from the density at the nucleus by a straight line that is fitted to the measured shifts of 27 sites. How well it ranks similar crystals hasn't been tested. Any hyperfine field from the 4f moments of Pr is left out.", "Spin–orbit coupling is left out, which can move the gradients at and beside Sn. In our tests it moved some heavy elements' by next to nothing, and Bi's in Bi₂Se₃ by over half.", "Where the asymmetry is near 1, the signs and Vzz's axis say little.", "The remaining notes are on the crystal's structure and ground state.", "Pr is calculated as trivalent, with its 4f electrons held in the core, so their moment and levels are left out. Its PAW file is pslibrary's, regenerated with an added f projector that was set by agreement with VASP.", "The ground state's values with spin–orbit coupling are our DFT code's without it, plus the changes that VASP finds in r²SCAN, since our DFT code can't add it with our PAW files that hold 4f electrons in the core."], "structure": {"cell": {"a": 14.153, "c": 4.649}, "sites": [["Pr", "2a", 0, 0, 0], ["Pr", "4h", 0.1098, 0.6098, 0.5], ["Pr", "4h", 0.322, 0.822, 0.5], ["Rh", "8i", 0.0282, 0.2447, 0], ["Sn", "4g", 0.4295, 0.9295, 0], ["Sn", "8i", 0.1535, 0.8012, 0], ["Sn", "8j", 0.0018, 0.1648, 0.5]], "relaxed_in": "r²SCAN", "starting_structure": "a calculated one from the Materials Project"}, "values": {"sites": {"Sn1": {"isomer_shift_mm_per_s": 1.78, "quadrupole_splitting_mm_per_s": -0.84, "Vzz_1e21_V_per_m2": 8.82, "asymmetry": 0.96, "Vzz_axis": "at right angles to c (towards a neighbouring Sn)"}, "Sn2": {"isomer_shift_mm_per_s": 1.94, "quadrupole_splitting_mm_per_s": 1.48, "Vzz_1e21_V_per_m2": -17.4, "asymmetry": 0.37, "Vzz_axis": "at right angles to c"}, "Sn3": {"isomer_shift_mm_per_s": 2.01, "quadrupole_splitting_mm_per_s": -2.24, "Vzz_1e21_V_per_m2": 26.8, "asymmetry": 0.22, "Vzz_axis": "at right angles to c"}}, "mean_isomer_shift_mm_per_s": 1.93}, "ground_state": {"method": "r²SCAN", "program": "our DFT code", "energy_above_hull_meV_per_atom": 0, "magnetic_order_without_4f_moments": "none"}, "notes_on_the_results": {"notes": ["By Löwdin's projections, Sn1's valence shell holds 1.34 s and 2.99 p electrons, of which the p orbital along the axis of Vzz holds 0.87 electrons, and the two across it 1.06 each on average; Sn2's valence shell holds 1.40 s and 2.76 p electrons, of which the p orbital along the axis of Vzz holds 1.02 electrons, and the two across it 0.87 each on average; Sn3's valence shell holds 1.41 s and 2.66 p electrons, of which the p orbital along the axis of Vzz holds 0.73 electrons, and the two across it 0.97 each on average. These counts move charge from anions to cations, so they compare only between sites with like neighbours, and to about 0.03 electron. In our tests such counts followed large changes of a gradient, but not always those of about 10%. In a few test crystals an s electron was worth about +3.6 mm/s of shift, and a p electron −0.4."]}, "run_times": {"this_property": ["Our DFT code, r²SCAN single point with electric field gradients, 2 runs (38 atoms): 51 s (108 k-points) and 59 s (81 k-points) on 16 vCPUs (Intel Xeon).", "Our DFT code, r²SCAN single point (38 atoms, 108 k-points): 65 s on 16 vCPUs (Intel Xeon).", "Together these used 47 vCPU-minutes."]}}